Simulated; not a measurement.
{"formula": "HfZr3", "space_group": "Pmm2", "property": "electric field gradients and quadrupole couplings", "method": {"name": "r²SCAN", "program": "dft", "known_error": "In our tests on 74 crystals, 83 quadrupole couplings of various elements lay typically 10% from the measured ones, and within 25% four times in five, though small ones can be far off."}, "notes": ["The gradients are for atoms at rest. Vzz is the tensor's principal value of largest size. A coupling is the size of eQVzz/h, for the isotope's tabulated quadrupole moment Q (Stone, IAEA, INDC(NDS)-0833, 2021). A site's number counts its element's sites in the structure's order.", "Spin–orbit coupling is left out, which can move the gradients at and beside Hf. In our tests it moved some heavy elements' by next to nothing, and Bi's in Bi₂Se₃ by over half."], "caution": "Some of these results are doubtful; see the notes after them.", "structure": {"cell": {"a": 3.234, "b": 5.126, "c": 5.601}, "sites": [["Hf", "1a", 0, 0, 0], ["Zr", "1b", 0, 0.5, 0.3325], ["Zr", "1c", 0.5, 0, 0.5002], ["Zr", "1d", 0.5, 0.5, 0.8356]], "relaxed_in": "r²SCAN", "starting_structure": "a calculated one from the Alexandria database"}, "values": {"sites": {"Hf": {"Vzz_1e21_V_per_m2": 9.58, "asymmetry": 0.15, "Vzz_axis": "along b", "isotope": "177Hf", "quadrupole_coupling_size_MHz": 780, "highest_NQR_line_MHz": 167}, "Zr1": {"Vzz_1e21_V_per_m2": 4.42, "asymmetry": 0.02, "isotope": "91Zr", "quadrupole_coupling_size_MHz": 18.8, "highest_NQR_line_MHz": 5.64}, "Zr2": {"Vzz_1e21_V_per_m2": 5.4, "asymmetry": 0.16, "isotope": "91Zr", "quadrupole_coupling_size_MHz": 23.0, "highest_NQR_line_MHz": 6.86}, "Zr3": {"Vzz_1e21_V_per_m2": 3.96, "asymmetry": 0.0, "isotope": "91Zr", "quadrupole_coupling_size_MHz": 16.8, "highest_NQR_line_MHz": 5.05}}}, "ground_state": {"method": "r²SCAN", "program": "dft", "energy_above_hull_meV_per_atom": 35, "magnetic_order": "none"}, "notes_on_the_results": {"notes": ["At Zr1, Zr2 and Zr3, a coarser mesh of k-points may change the gradient by up to a quarter, or by 0.04 × 10²¹ V/m² where it is small."]}, "run_times": {"this_property": ["r²SCAN single point with electric field gradients, 2 runs (4 atoms): 29 s (10,752 k-points) and 37 s (4,180 k-points) on 16 vCPUs."]}}